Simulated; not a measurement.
{"material": "A free film of antipolar orthorhombic (Pbca) ZrO2 with (010) faces, 6 layers of cations thick, at its crystal's own lattice, with 2 × (HF taken up) on each face of the cell", "series": ["A free film of antipolar orthorhombic (Pbca) ZrO2 with (010) faces, 6 layers of cations thick, at its crystal's own lattice, with both faces ended alike. What changes is the ending.", "A free film of a compound in the phase antipolar orthorhombic (Pbca) with (010) faces, 6 layers of cations thick, at its crystal's own lattice, with 2 × (HF taken up) on each face of the cell. What changes is the compound."], "method": "Plane-wave PAW DFT in VASP 6.6.1, with static nuclei and a 600 eV cutoff, on a neutral periodic film of Zr24O48F4H4 with 14 Å of vacuum and a dipole correction. It was cut from the crystal's r²SCAN+rVV10 structure (indexed on a cell of 10.068, 5.263 and 5.085 Å at 90.0°, 90.0° and 90.0°), with a face of 5.085 × 10.068 Å at 90.0°. Energies are on a 2×1 k-mesh that is shifted off Γ. Levels are on a 2×2 one with Γ, which can miss a band's edge, and so are HSE06's energies, as differences from r²SCAN+rVV10's. One-shot HSE06 is HSE06's energy and levels on r²SCAN+rVV10's orbitals, without self-consistency. There is no vibrational energy, substrate or electrode. The learned potential PET-MAD, with an electrostatic term of ours, relaxed 1661 arrangements of a face on 4 cuts of the crystal, with the inside held, and then 106 whole films. With its steps, r²SCAN+rVV10 relaxed 6 structures, and this is the lowest that keeps the phase. The others ended +0.00, +0.01, +0.21, +0.23 and +0.23 eV from it. No larger cell was searched, and no other phase unless the film fell into it. Every atom was free, with no symmetry. The other functionals' values are single points on that structure and on its crystal's. By our own marks, a film keeps its phase if at most a twentieth of its middle layers' bonds break, as few are new, and as vectors they lie within 0.35 Å of the crystal's on average. A bond that moves by over 1.2 Å counts as broken.", "known_errors": ["We have no measured energy for this sort of ending.", "The crystals' ionisation energies in HSE06, one-shot or self-consistent, against 9 from photoemission on oxides and GaN: 7% off on average (our mark is 10%), and 3 are too large in size; the changes between them are 71% off (mark 50%), and 24 of 27 go the right way. This missed our marks.", "A search with twice the effort, from another seed, found a lower form, by over 0.02 J/m², in 3 of 34 films with an ending or moved ions that keep their phase. The largest gain was 0.09 J/m², or 8% of their mean surface energy.", "The records give the forms so found, but a film with no such start may have missed as much.", "With hydrogen on the faces, the levels depend on which of several nearly tied arrangements is lowest. In 33 of our first 94 watered films with several forms, those within 0.1 eV of each other differed by over 0.5 eV in the vacuum's step, and by up to 1.9 eV, or 30% of an ionisation energy.", "In PBEsol, Quantum ESPRESSO's energies for each area differ from VASP's by 1.1% on average, in 82 of our bare films.", "On average over the 319 of our bare ZrO2 films that had both, one-shot HSE06 differs from self-consistent HSE06 by 0.2% in the energy for each area, +0.05 eV (+0.6%) in the ionisation energy and +0.12 eV (+2.4%) in the gap."], "doubts": ["Some of these results are doubtful; see the notes after them."], "thickness_at_the_crystal's_density_nm": 1.58, "r²SCAN+rVV10_phase": "Of the 84 bonds that its middle has as cut, it has broken 0, and it has made 0 new. As vectors they lie 0.03 Å from the crystal's. The coordination there is 6.8. So it keeps its phase.", "energies": {"about": "The film's energy over that of its crystal and the gases, for the area of its two faces, so it's their mean. The cell takes up 4 HF, as free molecules at 0 K.", "surface_energy_J_per_m2": {"r²SCAN+rVV10": 0.256, "r²SCAN": 0.088, "PBEsol": 0.11, "LDA": 0.105, "one-shot HSE06": 0.076, "spread_as_percent_of_the_main_value": 70}, "the_compound's_usual_phase": "monoclinic (P2₁/c)", "the_film's_energy_over_that_phase's_crystal_and_the_gases_meV_per_cation": {"r²SCAN+rVV10": 89.3, "r²SCAN": 63.1, "PBEsol": 70.3, "LDA": 54.3, "one-shot HSE06": 74.7}, "its_own_crystal's_part_of_that_meV_per_cation": {"r²SCAN+rVV10": 21.0, "r²SCAN": 39.8, "PBEsol": 41.0, "LDA": 26.4, "one-shot HSE06": 54.5}, "coverage": "3.91 × (HF taken up) per nm²", "energy_of_the_change_from_the_bare_film_eV": {"for": "each (HF taken up)", "r²SCAN+rVV10": -2.746, "r²SCAN": -2.608, "PBEsol": -2.341, "LDA": -2.706, "one-shot HSE06": -2.347, "methods_agree_on_the_sign": "yes"}}, "r²SCAN+rVV10_stress": {"about": "The film's stress beyond its crystal's, as the mean of its two faces. It's positive where a face would shrink, and x is along the cell's first axis.", "surface_stress_N_per_m": {"xx": -0.14, "yy": -0.5, "xy": 0.0}}, "levels_eV": {"the_top's_vacuum_over_the_bottom's": {"r²SCAN+rVV10": 0.01, "r²SCAN": 0.01, "PBEsol": 0.01, "LDA": 0.01}, "about_the_edges": "Against the vacuum beside each face. The film's own edges are its last filled and first empty levels, wherever in the film they lie. The crystal's edges are those of the bulk, placed by the mean potential at the middle layers' cations, so they leave out surface states and confinement.", "the_film's_own_edges": {"r²SCAN+rVV10": {"top": {"ionisation_energy": 7.69, "electron_affinity": 3.42}, "bottom": {"ionisation_energy": 7.68, "electron_affinity": 3.41}, "gap": 4.27}, "one-shot HSE06": {"top": {"ionisation_energy": 8.45, "electron_affinity": 2.96}, "bottom": {"ionisation_energy": 8.43, "electron_affinity": 2.95}, "gap": 5.49}}, "the_crystal's_edges": {"r²SCAN+rVV10": {"top": {"ionisation_energy": 7.81, "electron_affinity": 3.46}, "bottom": {"ionisation_energy": 7.8, "electron_affinity": 3.45}, "gap": 4.36}, "one-shot HSE06": {"top": {"ionisation_energy": 8.56, "electron_affinity": 2.99}, "bottom": {"ionisation_energy": 8.55, "electron_affinity": 2.98}, "gap": 5.57}}, "change_in_the_crystal's_ionisation_energy_from_the_bare_film_as_the_faces'_mean": {"r²SCAN+rVV10": -1.12, "one-shot HSE06": -1.12, "methods_agree_on_the_sign": "yes"}}, "r²SCAN+rVV10_structure": {"about": "Coordinations are Hoppe's effective ones, with their weighted bond lengths. An anion's charge is Bader's, with its hydrogens'. A face's anions are those down to 1.2 Å under its outer layer of cations.", "space_group_within_0.05_A": "Pc", "its_cut_leaves_two_like_faces": true, "the_crystal": {"coordination": 6.8, "bond_A": 2.151, "bader_charge_e": 2.68, "anions": ["8 O on 3 cations at 2.12 Å, -1.33 e", "8 O on 4 cations at 2.19 Å, -1.35 e"]}, "layers_of_cations_from_the_top": {"coordination": [6.1, 6.8, 6.8, 6.8, 6.8, 6.1], "bond_A": [2.112, 2.148, 2.15, 2.15, 2.148, 2.111], "bader_charge_e": [2.69, 2.68, 2.68, 2.68, 2.68, 2.69]}, "spacings_between_them_A": [2.598, 2.641, 2.627, 2.641, 2.599], "their_changes_from_the_crystal's_percent": [-1.3, 0.4, -0.2, 0.4, -1.2], "each_face's_anions_and_any_foreign_ones_inside": {"top": ["2 F on 2 cations at 2.15 Å, -0.77 e", "2 O on 2 cations at 1.99 Å, -1.26 e", "2 O on 3 cations at 2.12 Å, -1.33 e", "2 OH on 2 cations at 2.19 Å, -0.66 e"], "bottom": ["2 F on 2 cations at 2.15 Å, -0.77 e", "2 O on 2 cations at 1.99 Å, -1.26 e", "2 O on 3 cations at 2.12 Å, -1.33 e", "2 OH on 2 cations at 2.19 Å, -0.66 e"]}, "cell_A": [[5.085, 0.0, 0.0], [0.0, 10.068, 0.0], [0.0, 0.0, 30.3]], "fractional_positions": {"H": "0.6608 0.3986 0.7688; 0.8298 0.8955 0.7674; 0.3312 0.8967 0.2321; 0.1608 0.3984 0.2312", "O": "0.9658 0.9544 0.7562; 0.5262 0.4554 0.7561; 0.9400 0.2583 0.7450; 0.5562 0.7595 0.7449; 0.0802 0.7169 0.6948; 0.4148 0.2172 0.6946; 0.0111 0.9860 0.6736; 0.4825 0.4860 0.6735; 0.9861 0.4774 0.6721; 0.5074 0.9773 0.6721; 0.8959 0.2193 0.6545; 0.5990 0.7191 0.6544; 0.1241 0.7932 0.6082; 0.3701 0.2931 0.6081; 0.9858 0.5250 0.5893; 0.5082 0.0250 0.5893; 0.0080 0.0273 0.5844; 0.4860 0.5273 0.5844; 0.8666 0.2927 0.5656; 0.6276 0.7927 0.5656; 0.1242 0.7132 0.5218; 0.3699 0.2133 0.5217; 0.9986 0.9802 0.5016; 0.4954 0.4802 0.5015; 0.9954 0.4802 0.4985; 0.4986 0.9802 0.4985; 0.8699 0.2132 0.4783; 0.6242 0.7132 0.4783; 0.1276 0.7927 0.4344; 0.3666 0.2927 0.4344; 0.9862 0.5273 0.4157; 0.5080 0.0273 0.4157; 0.0082 0.0250 0.4107; 0.4860 0.5250 0.4107; 0.8701 0.2932 0.3919; 0.6241 0.7932 0.3919; 0.0990 0.7191 0.3456; 0.3957 0.2192 0.3456; 0.4863 0.4774 0.3279; 0.0075 0.9773 0.3279; 0.9827 0.4860 0.3265; 0.5112 0.9859 0.3265; 0.9145 0.2171 0.3054; 0.5802 0.7169 0.3053; 0.0557 0.7591 0.2551; 0.4397 0.2585 0.2550; 0.0265 0.4553 0.2439; 0.4668 0.9547 0.2439", "F": "0.0179 0.5323 0.7557; 0.4739 0.0330 0.7557; 0.9749 0.0327 0.2443; 0.5184 0.5325 0.2443", "Zr": "0.2751 0.8753 0.7191; 0.2181 0.3751 0.7190; 0.7663 0.1116 0.7136; 0.7272 0.6117 0.7135; 0.2553 0.1172 0.6365; 0.2386 0.6172 0.6365; 0.7364 0.3849 0.6246; 0.7574 0.8850 0.6246; 0.2534 0.8875 0.5493; 0.2404 0.3875 0.5493; 0.7485 0.1180 0.5375; 0.7456 0.6180 0.5375; 0.2457 0.6180 0.4626; 0.2485 0.1180 0.4626; 0.7406 0.3875 0.4508; 0.7535 0.8875 0.4508; 0.2575 0.8850 0.3755; 0.2366 0.3850 0.3755; 0.7388 0.6172 0.3636; 0.7554 0.1172 0.3635; 0.2274 0.6116 0.2865; 0.2665 0.1116 0.2865; 0.7183 0.3752 0.2810; 0.7754 0.8752 0.2810"}}, "notes_on_the_results": {"doubts": ["The bare film that its change counts from is only metastable, 0.05 J/m² over one that has left the phase, in r²SCAN+rVV10."]}, "run_times": ["a crystal's r²SCAN+rVV10 relaxation in VASP, with steps from PET-MAD, 2 runs (12 to 24 atoms): 274 to 554 s each on 16 vCPUs (AMD EPYC).", "a search of the faces with the learned potential PET-MAD, 12 runs (72 to 80 atoms): 163 to 750 s each on 16 vCPUs (AMD EPYC, Intel Xeon).", "a film's r²SCAN+rVV10 relaxation in VASP, with steps from PET-MAD, 17 runs (72 to 80 atoms): 722 to 2,346 s each on 16 vCPUs (AMD EPYC, Intel Xeon).", "relaxations with the learned potential PET-MAD, 5 runs (72 to 80 atoms): 36 to 71 s each on 8 vCPUs (AMD EPYC, Intel Xeon).", "a film's single points in VASP, in r²SCAN+rVV10, r²SCAN, PBEsol and the LDA, with Bader's charges by critic2, 2 runs (72 to 80 atoms): 2,414 to 2,665 s each on 16 vCPUs (AMD EPYC, Intel Xeon).", "a film's one-shot HSE06 single point in VASP, after one in r²SCAN+rVV10, 2 runs (72 to 80 atoms): 1,713 to 1,806 s each on 32 vCPUs (AMD EPYC).", "a crystal's single points in VASP, in r²SCAN+rVV10, r²SCAN, PBEsol and the LDA, with Bader's charges by critic2 (24 atoms): 484 s on 8 vCPUs (AMD EPYC).", "a crystal's one-shot HSE06 single point in VASP, after one in r²SCAN+rVV10, 2 runs (24 atoms): 330 to 355 s each on 16 vCPUs (AMD EPYC).", "a crystal's single points in VASP, in r²SCAN+rVV10, r²SCAN, PBEsol and the LDA, with Bader's charges by critic2, 2 runs (12 to 24 atoms): 179 to 523 s each on 16 vCPUs (AMD EPYC).", "a crystal's one-shot HSE06 single point in VASP, after one in r²SCAN+rVV10 (12 atoms): 197 s on 8 vCPUs (AMD EPYC).", "a molecule's r²SCAN+rVV10 relaxation in VASP, and its single points in the other functionals (2 atoms): 496 s on 16 vCPUs (AMD EPYC)."]}